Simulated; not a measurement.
{"formula": "TaNiS3", "space_group": "P2_1/m", "property": "band gap", "method": {"name": "HSE06, without phonons or spin–orbit coupling, but for the values that name the coupling", "program": "dft", "known_error": "In our tests HSE06 closed several narrow gaps, of up to 0.3 eV, and an optical one of 0.75 eV. A zero can also be false where the real crystal has a lower symmetry."}, "notes": ["The calculation keeps the crystal's symmetry, so it could miss a gap that needs orbitals or charges to order, or atoms to pair."], "values": {"band_gap_eV": 0.0, "band_gap_with_spin_orbit_eV": 0.0}, "structure": {"cell": {"a": 5.818, "b": 3.358, "c": 9.8, "beta": 99.18}, "sites": [["Ni", "2e", 0.1744, 0.25, 0.2622], ["Ta", "2e", 0.4948, 0.25, 0.8107], ["S", "2e", 0.2699, 0.25, 0.0466], ["S", "2e", 0.6753, 0.25, 0.6153], ["S", "2e", 0.7972, 0.25, 0.269]], "relaxed_in": "r²SCAN+rVV10", "starting_structure": "a calculated one from the Alexandria database"}, "ground_state": {"method": "r²SCAN+rVV10", "program": "dft", "energy_above_hull_meV_per_atom": 105, "band_gap_eV": 0.0, "band_gap_with_spin_orbit_eV": 0.0, "magnetic_order": "none"}, "notes_on_the_results": {"notes": ["When HSE06 is made self-consistent with spin–orbit coupling, there is still no gap."]}, "run_times": {"this_property": ["HSE06 single point with band energies (10 atoms, 80 k-points, bands at 11 k-points): 19 s on 16 vCPUs (AMD EPYC).", "HSE06 single point (10 atoms, 80 k-points): 11 s on 16 vCPUs (AMD EPYC).", "r²SCAN+SOC single point with band energies (10 atoms, 150 k-points, with a search for the band edges over many further k-points): 14 s on 16 vCPUs (AMD EPYC).", "HSE06+SOC single point with band energies (10 atoms, 80 k-points, bands at 3 k-points): 7.0 min on 16 vCPUs (Intel Xeon).", "r²SCAN single point (10 atoms, 48 k-points): 9 s on 4 vCPUs (Intel Xeon).", "r²SCAN single point (10 atoms, 448 k-points): 7 s on 16 vCPUs (AMD EPYC).", "r²SCAN single point with band energies (10 atoms, 252 k-points, bands at 327 k-points): 7 s on 16 vCPUs (AMD EPYC).", "Together these used 2.1 vCPU-hours."]}}